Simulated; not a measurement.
{"title": "Si₂Cl₆(g) + H* → SiCl₃* + SiHCl₃(g), at a surface Ge atom on H-covered Ge(001)-2×1", "sort": "exchange with a surface group", "process": "epitaxy on Ge from the vapour, or its doping, pretreatment or contamination", "equation": "Si₂Cl₆(g) + H* → SiCl₃* + SiHCl₃(g)", "surface": "H-covered Ge(001)-2×1: rows of dimers, eight to a cell. Each dangling bond bears H. The site is a surface Ge atom. In the equation, * marks a group on the surface.", "molecules": ["hexachlorodisilane"], "series": [{"series": "exchange with a surface group, as the reaction changes (crystal: Ge; face: (001)-2×1; cover of the other sites: H; at a surface Ge atom)", "what_changes": "the reaction", "here": "Si₂Cl₆(g) + H* → SiCl₃* + SiHCl₃(g)"}, {"series": "exchange with a surface group, as the crystal changes (reaction: Si₂Cl₆(g) + H* → SiCl₃* + SiHCl₃(g); face: (001)-2×1; cover of the other sites: H)", "what_changes": "the crystal", "here": "Ge, at a surface Ge atom"}, {"series": "exchange with a surface group, as the face changes (reaction: Si₂Cl₆(g) + H* → SiCl₃* + SiHCl₃(g); crystal: Ge; cover of the other sites: H; at a surface Ge atom)", "what_changes": "the face", "here": "(001)-2×1"}, {"series": "exchange with a surface group, as the site's atoms change (reaction: Si₂Cl₆(g) + H* → SiCl₃* + SiHCl₃(g); crystal: Ge; face: (001)-2×1; cover of the other sites: H)", "what_changes": "the site's atoms", "here": "at a surface Ge atom"}], "method": {"slab": "The slab has 7 atomic layers, and was built at the bulk's r²SCAN+rVV10 lattice constants. Its lowest two layers are held, as is the underside's ending of H. The top's reconstruction and cover were chosen, and weren't tested against others. For this record DFT relaxed all but the 64 held atoms of the slab's 160 (Ge₁₁₂H₄₈), in a periodic cell of 16.00 by 16.00 Å at 90° (2.56 nm²) that is 27.5 Å high.", "dft": "Plane-wave PAW DFT in our DFT code, with a cutoff of 510 eV (around which the plane waves fade out), the single k-point (0.25, 0.25), Gaussian smearing of 0.02 eV and a dipole correction. Each gas is one molecule in a box, at the same cutoff. Structures were converged on r²SCAN+rVV10's own forces, to 0.03 eV/Å unless a doubt says otherwise, by our optimiser, in which a learned potential only chooses the next point. Each energy is then a single point with a search for lower electronic states, magnetic ones included. The values in HSE06-D3(BJ), rev-vdW-DF2, RPBE and ωB97M-V are such single points on r²SCAN+rVV10's structures, and not those methods' own minima or saddles. RPBE has no dispersion term, so can put a state that dispersion binds, as it does a large adsorbed molecule, far too high.", "search": "Paths were searched with the potential PET-MAD (PET-MAD-S 1.6, learned from r²SCAN without spin), with D3(BJ) added. From 1 choice of reacting atoms it relaxed 345 poses with the bonds half made, tried to climb from 22 of them to saddles, and drove the bonds from 30 other starts, and found 21 paths, repeats included. 6 of the lowest paths were then tried in DFT. A path, or another reaction altogether, may exist.", "zero_point_terms": "They are harmonic, from the vibrations of 14 atoms at and around the reacting bonds, with all the others held. Each is for r²SCAN+rVV10's own states, and needn't suit a method whose value is between others.", "warnings": "The optimiser's points go through the program's interface for dynamics, which can warn of a trajectory's energy whenever the search jumps to an unrelated structure. A real change of electronic state at a given structure shows against its single point, and is then listed as a doubt."}, "known_errors": ["This sort of step hasn't been checked against measurements. Where 17 of our saddles' energies from the gas were set against experiments, mostly for small molecules on silicon and metals, r²SCAN+rVV10 was off by 0.38 eV on average (70% of their mean size), and too low in 16. On the same structures the error was 0.30 eV (55%) in rev-vdW-DF2, 0.28 eV (51%) in RPBE.", "In 94 random steps of this kind, a second search with two to four times the tries found a path more than 0.1 eV lower, or one with no barrier, in 6, where barriers averaged 1.0 eV. Six slower ones hadn't ended, and neither search can find a mechanism that wasn't among its routes.", "On our structures, mostly of non-metals, VASP's single points repeated 133 of r²SCAN+rVV10's barriers to 0.008 eV on average (1% of their mean size), and 159 reaction energies to 0.012 eV (1%). A finer k-mesh moved such values by under 0.01 eV on average (under 1%), and by 0.17 eV at most.", "Energies are electronic ones, extrapolated to no smearing, with no zero-point, thermal or entropy terms and no spin–orbit coupling. They hold for this slab and coverage, and the slab's size wasn't varied for this case."], "reacting_bonds": {"where_the_product's_search_began": "the two bonds swap partners", "bonds_to_form": ["Si161–Ge11", "Si162–H159"], "bonds_to_break": ["Si161–Si162", "Ge11–H159"]}, "outcome": "No path for this step was found, so the barrier is unknown. One search ended thus: “The search hadn't ended after 540 DFT calculations.” The product is the lowest that a separate search with the potential found, relaxed by DFT.", "values": [{"quantity": "barrier", "definition": "No path was found.", "eV": null}, {"quantity": "adsorption energy", "definition": "The energy of the adsorbed complex less that of the reactants apart. It's negative where the gas binds, before it reacts. Only places near the reacting sites were searched.", "eV": {"r²SCAN+rVV10": -0.49, "HSE06-D3(BJ)": -0.73, "rev-vdW-DF2": -0.43, "RPBE": 0.63, "ωB97M-V": -0.65}, "agreement": "The slab's 4 methods with dispersion agree on the sign, and span 0.30 eV, or 61% of r²SCAN+rVV10's value. RPBE, without dispersion, has the opposite sign to r²SCAN+rVV10.", "zero_point_term_to_add_eV": {"r²SCAN+rVV10": 0.02}}, {"quantity": "reaction energy", "definition": "The energy of the products apart less that of the reactants apart. It's negative where the step releases energy.", "eV": {"r²SCAN+rVV10": -0.65, "HSE06-D3(BJ)": -0.82, "rev-vdW-DF2": -0.64, "RPBE": -0.19, "ωB97M-V": -0.77}, "agreement": "The slab's 4 methods with dispersion agree on the sign, and span 0.18 eV, or 28% of r²SCAN+rVV10's value. RPBE, without dispersion, has the same sign as r²SCAN+rVV10.", "zero_point_term_to_add_eV": {"r²SCAN+rVV10": 0.03}}], "states": {"about": "All of these are r²SCAN+rVV10's, unless a key names another method. An atom's number is its place in the cell, and a bonded neighbour is any atom within about 1.3 times the sum of the covalent radii, which at a saddle can be a mere contact. Energies count from the surface before the step, with any arriving gas far away. Stiff vibrations are the harmonic ones above 1300 cm⁻¹, of the atoms around the reacting bonds alone. Bader's charges are left out where their basins were doubtful, and on a slab with covalent bonds between like atoms, where their signs can mislead. Löwdin's are on another scale, and are too positive by the electrons that their orbitals miss, as their mean shows. A slab's gap and edges are those of the whole thin slab at its k-points, surface states and underside included, so they aren't the material's own. Those points omit Γ, so they can overstate even the slab's gap, and serve only to compare states. Where a molecule has no bound empty level, its LUMO is a state of its box. The dipole is the whole cell's, and is positive where its positive end is on top.", "in_order": [{"state": "the surface before the step", "is": "a minimum", "lengths_Å": {"Ge11–H159": 1.54}, "stiff_vibrations_per_cm": [2048, 2054], "bonded_neighbours_Å": {"Ge11": "H159 1.54, Ge23 2.45, Ge27 2.45, Ge12 2.50", "H159": "Ge11 1.54"}, "loewdin_charges_e": {"Ge11": 0.1, "H159": -0.02, "mean of all atoms": 0.03}, "gap_eV": {"r²SCAN+rVV10": 1.78, "HSE06-D3(BJ)": 2.17}, "band_edges_from_the_vacuum_eV": {"r²SCAN+rVV10": {"highest_filled": -5.12, "lowest_empty": -3.34}, "HSE06-D3(BJ)": {"highest_filled": -5.29, "lowest_empty": -3.12}}, "dipole_e_Å": 0.2}, {"state": "the arriving gas", "is": "a molecule of Si₂Cl₆", "lengths_Å": {"Si161–Si162": 2.33}, "bonded_neighbours_Å": {"Si161": "Cl166 2.03, Cl168 2.03, Cl167 2.03, Si162 2.33", "Si162": "Cl163 2.03, Cl164 2.03, Cl165 2.03, Si161 2.33"}, "loewdin_charges_e": {"Si161": 0.91, "Si162": 0.91, "mean of all atoms": 0.08}, "homo_lumo_gap_eV": {"r²SCAN+rVV10": 6.07, "HSE06-D3(BJ)": 6.81}}, {"state": "the adsorbed complex", "is": "a minimum off the path, the lowest that was found with the gas whole, which may lie at another site", "energy_eV": -0.49, "lengths_Å": {"Si161–Si162": 2.36, "Si162–H159": 2.62, "Si161–H159": 2.66}, "stiff_vibrations_per_cm": [2034, 2067], "bonded_neighbours_Å": {"H159": "Ge11 1.54", "Si161": "Cl166 2.04, Cl167 2.04, Cl168 2.04, Si162 2.36", "Si162": "Cl163 2.04, Cl165 2.04, Cl164 2.04, Si161 2.36"}, "loewdin_charges_e": {"H159": -0.08, "Si161": 0.9, "Si162": 0.88, "mean of all atoms": 0.03}, "gap_eV": {"r²SCAN+rVV10": 1.78, "HSE06-D3(BJ)": 2.17}, "dipole_e_Å": 0.12}, {"state": "the surface after the step", "is": "a minimum", "lengths_Å": {"Si161–Ge11": 2.37}, "stiff_vibrations_per_cm": [2059], "bonded_neighbours_Å": {"Ge11": "Si161 2.37, Ge27 2.45, Ge23 2.45, Ge12 2.50", "Si161": "Cl168 2.05, Cl167 2.06, Cl166 2.06, Ge11 2.37"}, "loewdin_charges_e": {"Ge11": -0.07, "Si161": 0.93, "mean of all atoms": 0.03}, "gap_eV": {"r²SCAN+rVV10": 1.77, "HSE06-D3(BJ)": 2.16}, "band_edges_from_the_vacuum_eV": {"r²SCAN+rVV10": {"highest_filled": -5.25, "lowest_empty": -3.48}, "HSE06-D3(BJ)": {"highest_filled": -5.44, "lowest_empty": -3.27}}, "dipole_e_Å": 0.0}, {"state": "the leaving gas", "is": "a molecule of SiHCl₃", "lengths_Å": {"Si162–H159": 1.47}, "stiff_vibrations_per_cm": [2302], "bonded_neighbours_Å": {"H159": "Si162 1.47", "Si162": "H159 1.47, Cl165 2.03, Cl164 2.03, Cl163 2.03"}, "loewdin_charges_e": {"H159": -0.08, "Si162": 1.09, "mean of all atoms": 0.07}, "homo_lumo_gap_eV": {"r²SCAN+rVV10": 7.45, "HSE06-D3(BJ)": 8.21}}]}, "structures": {"about": "Positions in Å of the reacting groups and the atoms that hold them, with the vacuum along +z. The slab is periodic in its plane, so two bonded atoms may be printed a cell apart. The minima and saddles are r²SCAN+rVV10's.", "the surface before the step": "Ge11 8.75 8.00 15.33; Ge12 11.25 8.00 15.33; Ge23 8.12 6.00 14.07; Ge27 8.12 10.00 14.07; H159 8.22 8.00 16.77", "the surface after the step": "Ge11 8.74 8.00 15.29; Ge12 11.24 8.00 15.34; Ge23 8.11 5.98 14.05; Ge27 8.12 10.02 14.05; Si161 7.61 8.03 17.38; Cl166 6.35 9.65 17.50; Cl167 6.41 6.37 17.59; Cl168 8.87 8.10 18.99"}, "run_times": ["relaxations with the learned potential PET-MAD and D3(BJ) (160 atoms): 31 s on 8 vCPUs (AMD EPYC).", "search for the step's paths with the learned potential PET-MAD and D3(BJ), 2 runs (168 atoms): 3,551 to 7,721 s each on 16 vCPUs (AMD EPYC, Intel Xeon).", "r²SCAN+rVV10 relaxation in our DFT code, with the learned potential PET-MAD choosing the steps, 6 runs (160 to 168 atoms): 102 to 397 s each on 16 vCPUs (AMD EPYC, Intel Xeon).", "r²SCAN+rVV10 single point in our DFT code, with a search for lower electronic states, 6 runs (160 to 168 atoms): 247 to 583 s each on 16 vCPUs (AMD EPYC, Intel Xeon, Intel Xeon 6975P-C).", "r²SCAN+rVV10 relaxation of a molecule in our DFT code, with the learned potential PET-MAD choosing the steps, 2 runs (5 to 8 atoms): 15 to 32 s each on 8 vCPUs (AMD EPYC, Intel Xeon).", "r²SCAN+rVV10 single point of a molecule in our DFT code, with a search for lower electronic states, 2 runs (5 to 8 atoms): 18 to 27 s each on 8 vCPUs (AMD EPYC, AMD EPYC 9755).", "r²SCAN+rVV10 search for saddles and their ends in our DFT code, with the learned potential PET-MAD choosing the steps, 2 runs (168 atoms): 34,666 to 41,998 s each on 16 vCPUs (Intel Xeon).", "search for the lowest product with the learned potential PET-MAD and D3(BJ) (168 atoms): 355 s on 16 vCPUs (AMD EPYC).", "rev-vdW-DF2 single point of a molecule in our DFT code, with a search for lower electronic states, 2 runs (5 to 8 atoms): 18 to 82 s each on 8 vCPUs (AMD EPYC, Intel Xeon).", "RPBE single point of a molecule in our DFT code, with a search for lower electronic states, 2 runs (5 to 8 atoms): 8 to 67 s each on 8 vCPUs (AMD EPYC, Intel Xeon).", "HSE06-D3(BJ) single point of a molecule in our DFT code, with a search for lower electronic states, 2 runs (5 to 8 atoms): 14 to 22 s each on 8 vCPUs (AMD EPYC).", "ωB97M-V single point of a molecule in our DFT code, with a search for lower electronic states, 2 runs (5 to 8 atoms): 125 to 197 s each on 8 vCPUs (Intel Xeon).", "rev-vdW-DF2 single point in our DFT code, with a search for lower electronic states, 4 runs (160 to 168 atoms): 142 to 351 s each on 16 vCPUs (AMD EPYC, AMD EPYC 9755, Intel Xeon).", "RPBE single point in our DFT code, with a search for lower electronic states, 4 runs (160 to 168 atoms): 141 to 296 s each on 16 vCPUs (AMD EPYC, Intel Xeon, Intel Xeon 6975P-C).", "HSE06-D3(BJ) single point in our DFT code, with a search for lower electronic states (160 atoms): 40 s on one H200.", "ωB97M-V single point in our DFT code, with a search for lower electronic states (160 atoms): 113 s on one H200.", "HSE06-D3(BJ) single point in our DFT code, with a search for lower electronic states, 3 runs (163 to 168 atoms): 44 to 58 s each on one H100.", "ωB97M-V single point in our DFT code, with a search for lower electronic states, 3 runs (163 to 168 atoms): 124 to 134 s each on one H100.", "r²SCAN+rVV10 force constants by finite differences in our DFT code, 4 runs (160 to 168 atoms): 910 to 5,100 s each on 16 vCPUs (AMD EPYC, AMD EPYC 9755, Intel Xeon 6975P-C).", "r²SCAN+rVV10 force constants by finite differences in our DFT code, 2 runs (5 to 8 atoms): 120 to 189 s each on 8 vCPUs (AMD EPYC, Intel Xeon)."]}